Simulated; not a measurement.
{"material": "amorphous SiO₂/largely crystalline HfO₂ with an oxide layer of 50% La and 50% Pm", "family": "dipole layers between amorphous silica and largely crystalline hafnia", "design": {"dopant": "La", "codopant": "Pm", "share": 50}, "added_cations_1e14_per_cm2": {"La": 3.63, "Pm": 3.63}, "method": "Learned potentials made this structure. NEP89 quenched the two films, and PET-MAD relaxed them, and then, with every mass set to 25 u, melted the middle of the stack at 5000 K, held it at 3200 K for 4.5 ps, cooled it to 1400 K in 9 ps and then to 100 K, and relaxed it. r²SCAN in our DFT code at 500 eV (PAW, Γ point, dipole correction) then relaxed it for up to 12 steps, towards 0.12 eV/Å. Atoms tagged 0 stayed where the potentials put them, and those tagged 2 moved as one body. The undoped stacks' and crystalline oxides' values were calculated beforehand in our DFT code, with the same PAW files. A threshold shift is the vacuum step of a blank, which is the same stack with a layer of HfO₂, less this stack's. The learned potential is poor for open 4f shells, so it melted La in place of Pm, and only the DFT relaxation tells the two apart. There Pm is trivalent, with its 4f electrons held in the core, so their levels are left out of the gap.", "check_against_measurements": "This method missed its check: for six elements, differences between mean shifts were 0.32 V off, where 0.25 was allowed and predicting no change gives 0.44. That supports a large change's direction, and not its size. The other quantities are unchecked. No measured shift was compared for Pm.", "limits": "There is no silicon channel, gate metal or fixed charge, and the layer was put at the interface by hand. The potentials have no explicit long-range electrostatics. PET-MAD's energies favour large dipoles more than r²SCAN's do, so it probably exaggerates differences between layers. The slab's free faces can set its gap. The melt's height is fixed by an assumed volume for each oxide, which the added thickness mostly repeats.", "note": "This is one small glass. Its step scatters from glass to glass by 0.6 to 1.2 V, depending on the layer, so only the mean of many is a prediction. A state's shares are as our DFT code divides it among the atoms, and another division would give other shares.", "caution": "Some of these results are doubtful; see the notes after them.", "zero_of_the_shifts": "The blank only adds HfO₂ to HfO₂, which should shift nothing, yet its vacuum step lies 0.26 ± 0.05 V from that of the stack with no layer, for an unknown cause. So the zero of these shifts is unsure by about that much, and those from the blank were mostly more negative than the measured ones.", "threshold_shift_of_all_cells_V": {"mean": -0.675, "standard_error": 0.064, "cells": 128, "mean_from_the_stack_with_no_layer": -0.411}, "r2SCAN": {"vacuum_step_hafnia_less_silica_eV": -1.949, "slab_gap_eV": 3.343, "highest_filled_state_shares": {"O": 0.95, "Si": 0.03, "Hf": 0.0, "Pm": 0.01, "La": 0.01}, "lowest_empty_state_shares": {"O": 0.39, "Si": 0.0, "Hf": 0.61, "Pm": 0.0, "La": 0.0}, "threshold_shift_V": 0.983, "largest_force_left_eV_per_angstrom": 0.157, "dopants": {"La": {"effective_coordination_number": 4.91, "oxygen_bond_angstrom": 2.399, "share_of_its_oxygens_on_Si": 0.53, "share_of_its_oxygens_on_Hf": 0.37}, "Pm": {"effective_coordination_number": 5.09, "oxygen_bond_angstrom": 2.349, "share_of_its_oxygens_on_Si": 0.6, "share_of_its_oxygens_on_Hf": 0.3}}, "Si_O_Si_bridges": 40, "oxygens_on_one_Si": 16, "O_O_bonds": 0}, "HSE06_on_that_structure": {"vacuum_step_hafnia_less_silica_eV": -2.11, "slab_gap_eV": 4.395}, "structure_from_the_learned_potentials": {"cell_angstrom": [10.5, 10.5, 29.0], "elements": "O Si Si Si O O O Si O O O O O O O Si O O Si Si O O Si O O Si O O Si O Si O Si O Si O O O Si O O O O O Si Si O O O Si O O O O Si O O Si O O O O O Si O Si O Si Si Si O O O O Hf O O O Hf Hf O Hf O Hf Hf O O Hf O O O O Hf O O O O Hf Hf O O O Hf O O Hf O O O O Hf O Hf Hf O O Hf Hf Hf O O O O O O O O O Hf O O Hf Hf Hf Hf O O O O Hf O O O O O Pm La O O O La O O La La Pm O O O O Pm Pm O O", "tags": "00010101100101010011101101110001011110000001000010010101011110101100010112121211111222221212111212222222112122211212121121221211112122121122211111111111111111111111", "positions_angstrom": [[7.743, 0.365, 5.346], [9.655, 6.299, 7.965], [7.18, 1.645, 6.221], [8.586, 5.502, 10.598], [1.966, 5.513, 5.548], [2.762, 3.875, 9.544], [10.245, 7.582, 7.18], [1.907, 9.041, 10.076], [1.393, 10.494, 10.681], [6.762, 8.245, 5.152], [7.498, 1.3, 7.799], [0.773, 2.547, 10.63], [8.402, 5.485, 7.314], [5.574, 2.275, 11.771], [0.429, 5.288, 7.887], [9.992, 7.726, 11.321], [3.124, 0.401, 6.573], [3.268, 7.054, 7.311], [4.956, 5.017, 16.586], [2.07, 3.444, 10.952], [6.009, 8.215, 11.173], [9.973, 4.476, 5.595], [5.639, 6.632, 10.854], [7.276, 10.153, 12.562], [5.882, 6.712, 7.139], [0.736, 7.791, 14.089], [9.046, 6.544, 9.407], [7.029, 10.269, 9.944], [1.796, 0.036, 7.443], [5.55, 1.588, 6.022], [4.544, 6.226, 7.897], [0.608, 8.021, 10.191], [3.195, 3.532, 7.989], [9.554, 6.194, 11.728], [1.711, 4.72, 13.597], [3.466, 4.609, 17.079], [0.848, 3.454, 14.21], [1.057, 1.199, 8.337], [6.973, 10.341, 8.348], [4.412, 6.795, 5.012], [4.245, 4.676, 7.515], [9.366, 8.758, 5.16], [4.045, 2.17, 8.098], [4.808, 6.19, 12.147], [7.913, 9.271, 5.741], [8.308, 4.665, 5.917], [7.144, 5.593, 5.114], [2.264, 9.379, 8.488], [2.978, 2.448, 11.891], [2.872, 6.86, 5.733], [5.365, 10.351, 7.99], [4.839, 6.443, 9.467], [7.734, 9.245, 7.39], [3.059, 8.406, 10.959], [6.051, 6.814, 5.527], [1.667, 4.671, 11.93], [7.751, 3.126, 5.891], [7.253, 9.276, 11.221], [0.987, 6.168, 14.082], [4.317, 7.489, 18.104], [10.127, 8.094, 15.245], [1.903, 3.441, 6.977], [10.495, 8.345, 12.744], [0.908, 4.65, 6.454], [7.008, 5.784, 10.91], [4.29, 1.616, 12.451], [0.64, 10.018, 6.472], [0.274, 8.526, 5.98], [4.538, 0.976, 7.14], [0.483, 1.123, 9.887], [1.712, 7.989, 5.342], [8.63, 8.525, 11.01], [8.407, 4.435, 16.804], [2.239, 5.853, 22.166], [10.151, 2.321, 19.753], [10.212, 2.358, 21.96], [5.133, 6.358, 15.672], [2.24, 9.354, 22.169], [4.871, 2.476, 19.873], [4.949, 6.031, 19.849], [5.779, 0.623, 20.283], [10.391, 5.897, 19.906], [0.95, 9.1, 18.107], [3.705, 9.352, 23.567], [6.37, 0.609, 22.465], [7.485, 2.36, 22.167], [4.957, 5.858, 21.982], [6.37, 7.607, 22.465], [9.809, 0.525, 18.344], [5.0, 0.606, 23.939], [1.362, 5.94, 18.425], [7.815, 4.109, 23.983], [9.997, 9.312, 19.664], [3.576, 7.479, 20.404], [0.94, 4.024, 20.281], [7.482, 9.359, 22.17], [2.472, 0.756, 16.302], [3.705, 2.352, 23.567], [8.962, 2.358, 23.547], [10.254, 7.608, 23.914], [7.814, 0.61, 23.982], [10.21, 5.857, 21.96], [3.704, 5.852, 23.564], [4.957, 9.358, 21.984], [6.184, 7.576, 20.299], [1.731, 0.576, 18.118], [2.557, 7.602, 23.983], [8.088, 9.631, 19.599], [2.557, 4.103, 23.982], [5.0, 7.604, 23.94], [1.125, 0.603, 22.448], [9.032, 4.551, 19.438], [2.382, 7.841, 18.844], [1.125, 4.102, 22.445], [7.585, 0.846, 16.3], [2.557, 0.602, 23.988], [7.393, 3.927, 18.447], [8.962, 5.856, 23.547], [2.279, 3.981, 18.526], [3.706, 4.332, 19.876], [10.255, 4.104, 23.916], [9.361, 7.35, 18.952], [10.252, 0.607, 23.915], [5.0, 4.106, 23.941], [5.859, 5.324, 18.0], [4.958, 2.359, 21.984], [3.243, 2.025, 18.768], [2.034, 8.739, 14.238], [5.005, 9.227, 19.805], [3.184, 9.798, 19.056], [2.24, 2.351, 22.169], [5.626, 8.163, 16.578], [1.124, 7.604, 22.445], [8.961, 9.357, 23.547], [7.575, 0.548, 18.333], [7.484, 5.858, 22.168], [0.922, 7.718, 20.366], [10.01, 0.758, 14.384], [7.815, 7.607, 23.982], [6.37, 4.108, 22.466], [10.21, 9.357, 21.96], [7.57, 8.015, 16.325], [0.794, 0.637, 20.278], [4.323, 2.044, 14.058], [5.212, 9.437, 15.197], [4.013, 8.358, 12.989], [7.929, 2.079, 11.296], [3.815, 0.095, 12.554], [7.761, 3.154, 13.463], [3.245, 4.746, 14.036], [8.341, 9.738, 14.66], [5.844, 9.78, 17.97], [0.826, 2.584, 18.096], [4.945, 1.304, 16.137], [9.13, 2.85, 15.079], [9.302, 6.649, 16.789], [6.205, 4.141, 20.283], [8.201, 2.212, 19.341], [5.627, 3.751, 15.844], [6.027, 2.304, 18.195], [1.716, 0.87, 13.999], [5.402, 4.26, 13.486], [8.724, 3.961, 10.363], [9.444, 0.847, 10.092]]}, "structure_after_r2SCAN": {"cell_angstrom": [10.5, 10.5, 29.0], "elements": "O Si Si Si O O O Si O O O O O O O Si O O Si Si O O Si O O Si O O Si O Si O Si O Si O O O Si O O O O O Si Si O O O Si O O O O Si O O Si O O O O O Si O Si O Si Si Si O O O O Hf O O O Hf Hf O Hf O Hf Hf O O Hf O O O O Hf O O O O Hf Hf O O O Hf O O Hf O O O O Hf O Hf Hf O O Hf Hf Hf O O O O O O O O O Hf O O Hf Hf Hf Hf O O O O Hf O O O O O Pm La O O O La O O La La Pm O O O O Pm Pm O O", "tags": "00010101100101010011101101110001011110000001000010010101011110101100010112121211111222221212111212222222112122211212121121221211112122121122211111111111111111111111", "positions_angstrom": [[7.743, 0.365, 5.346], [9.655, 6.299, 7.965], [7.18, 1.645, 6.221], [8.656, 5.609, 10.568], [1.966, 5.513, 5.548], [2.776, 3.912, 9.51], [10.245, 7.582, 7.18], [2.007, 9.076, 10.092], [1.5, 10.538, 10.701], [6.762, 8.245, 5.152], [7.498, 1.3, 7.799], [0.808, 2.582, 10.643], [8.402, 5.485, 7.314], [5.619, 2.621, 11.339], [0.429, 5.288, 7.887], [10.091, 7.807, 11.353], [3.124, 0.401, 6.573], [3.268, 7.054, 7.311], [5.264, 5.465, 16.151], [2.104, 3.503, 10.912], [6.165, 8.292, 11.073], [9.973, 4.476, 5.595], [5.723, 6.725, 10.809], [7.377, 10.25, 12.525], [5.882, 6.712, 7.139], [1.092, 8.008, 13.993], [9.045, 6.671, 9.383], [7.092, 10.355, 9.929], [1.796, 0.036, 7.443], [5.55, 1.588, 6.022], [4.544, 6.226, 7.897], [0.728, 8.035, 10.246], [3.195, 3.532, 7.989], [9.591, 6.287, 11.739], [2.05, 4.91, 13.463], [3.805, 5.082, 16.738], [1.131, 3.715, 14.111], [1.057, 1.199, 8.337], [6.973, 10.341, 8.348], [4.412, 6.795, 5.012], [4.245, 4.676, 7.515], [9.366, 8.758, 5.16], [4.045, 2.17, 8.098], [4.927, 6.403, 12.15], [7.913, 9.271, 5.741], [8.308, 4.665, 5.917], [7.144, 5.593, 5.114], [2.264, 9.379, 8.488], [3.026, 2.49, 11.834], [2.872, 6.86, 5.733], [5.365, 10.351, 7.99], [4.896, 6.46, 9.457], [7.734, 9.245, 7.39], [3.198, 8.473, 10.931], [6.051, 6.814, 5.527], [1.824, 4.8, 11.819], [7.751, 3.126, 5.891], [7.379, 9.377, 11.192], [1.495, 6.441, 13.876], [4.657, 7.906, 17.766], [10.622, 8.248, 15.268], [1.903, 3.441, 6.977], [10.556, 8.452, 12.784], [0.908, 4.65, 6.454], [7.059, 5.786, 10.93], [4.512, 1.8, 12.144], [0.64, 10.018, 6.472], [0.274, 8.526, 5.98], [4.538, 0.976, 7.14], [0.56, 1.137, 9.906], [1.712, 7.989, 5.342], [8.766, 8.643, 11.01], [8.708, 4.76, 16.307], [2.601, 6.361, 21.796], [10.578, 2.744, 19.386], [10.574, 2.866, 21.589], [5.36, 6.829, 15.272], [2.602, 9.862, 21.798], [5.262, 2.987, 19.502], [5.302, 6.527, 19.454], [6.165, 1.132, 19.929], [10.753, 6.456, 19.523], [1.372, 9.662, 17.786], [4.067, 9.86, 23.196], [6.732, 1.118, 22.094], [7.847, 2.869, 21.796], [5.319, 6.367, 21.612], [6.732, 8.115, 22.094], [10.161, 1.037, 18.023], [5.362, 1.114, 23.568], [1.764, 6.44, 18.106], [8.178, 4.618, 23.613], [10.372, 9.832, 19.299], [3.953, 7.997, 20.053], [1.188, 4.535, 19.898], [7.844, 9.867, 21.799], [2.867, 1.159, 15.941], [4.067, 2.86, 23.196], [9.324, 2.866, 23.177], [10.616, 8.116, 23.543], [8.176, 1.118, 23.612], [10.572, 6.365, 21.589], [4.066, 6.361, 23.194], [5.319, 9.866, 21.613], [6.56, 8.048, 19.927], [2.179, 1.07, 17.762], [2.919, 8.11, 23.612], [8.459, 10.185, 19.301], [2.919, 4.611, 23.612], [5.362, 8.112, 23.569], [1.487, 1.111, 22.077], [9.251, 5.446, 18.778], [2.751, 8.347, 18.487], [1.487, 4.611, 22.074], [7.993, 1.2, 15.979], [2.919, 1.11, 23.617], [7.732, 4.414, 17.994], [9.324, 6.365, 23.176], [2.645, 4.488, 18.181], [4.051, 4.829, 19.547], [10.618, 4.612, 23.545], [9.786, 7.976, 18.562], [10.615, 1.115, 23.544], [5.362, 4.614, 23.57], [6.2, 5.797, 17.558], [5.32, 2.868, 21.613], [3.654, 2.526, 18.404], [2.304, 9.08, 13.962], [5.41, 9.724, 19.444], [3.625, 10.295, 18.67], [2.602, 2.859, 21.798], [5.92, 8.566, 16.243], [1.486, 8.112, 22.074], [9.323, 9.865, 23.176], [7.96, 1.075, 18.005], [7.846, 6.366, 21.797], [1.3, 8.232, 20.011], [10.409, 1.019, 14.092], [8.177, 8.115, 23.611], [6.732, 4.616, 22.095], [10.572, 9.865, 21.589], [7.847, 8.339, 15.911], [1.22, 1.125, 19.93], [4.728, 2.23, 13.722], [5.327, 9.795, 14.923], [4.282, 8.606, 12.857], [7.984, 2.24, 10.971], [4.172, 0.255, 12.215], [7.893, 3.304, 13.096], [3.572, 4.78, 13.861], [8.84, 9.96, 14.373], [6.262, 10.205, 17.619], [1.244, 3.046, 17.756], [5.329, 1.639, 15.806], [9.409, 3.13, 14.669], [9.413, 6.955, 16.594], [6.568, 4.644, 19.891], [8.648, 2.821, 18.958], [5.948, 4.19, 15.442], [6.42, 2.743, 17.836], [2.085, 1.102, 13.751], [5.673, 4.403, 13.13], [8.905, 4.116, 10.187], [9.529, 0.822, 10.1]]}, "notes_on_the_results": {"known_limit": "Where our DFT code holds a lanthanide's 4f shell in the core, it uses pslibrary's PAW files with an added f projector. That projector was set by agreement with VASP, so a repeat in VASP isn't wholly independent. "}, "run_times": ["melt and quench of 2 cells with the learned potential PET-MAD, 64 runs (164 atoms): 2,078 to 4,706 s each on 4 vCPUs (AMD EPYC, Intel Xeon).", "r²SCAN relaxation in our DFT code, 128 runs (164 atoms): 149 to 1,070 s each on 16 vCPUs (AMD EPYC, Intel Xeon).", "HSE06 single point in our DFT code, 4 runs (164 atoms): 526 to 915 s each on 16 vCPUs (AMD EPYC, Intel Xeon)."]}